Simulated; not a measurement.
{"property": "capture of carriers at a defect's level", "host": "rutile TiO₂", "formula": "TiO2", "space_group": "P4_2/mnm", "defect": "Mo on a site of Ti", "symbol": "Mo_Ti", "level": "(+2/+1)", "series": ["Capture at the levels of Mo_Ti in rutile TiO₂", "Capture at the (+2/+1) level of Mo_Ti in rutile TiO₂, alone and with a neighbouring defect", "Capture at the (+2/+1) level of defects on a site of Ti in rutile TiO₂", "Capture at the (+2/+1) level of Mo on a cation's site, in several hosts"], "method": "Every value is calculated by DFT, and not measured, in our plane-wave PAW DFT code. Each is under its method's name: the screened hybrid HSE06; DD-r²SCAN, which is r²SCAN with a share of 1/ε∞ = 0.143 of unscreened exact exchange; the middle-range hybrid HISS; or plain r²SCAN, whose gap is too narrow. The cell has 144 sites, on r²SCAN's lattice, with one mean-value k-point and smooth cutoffs centred on 510 eV (HSE06 and HISS) and 540 eV (DD-r²SCAN and r²SCAN). Each charge's start came from a search of many sites, shapes and spins in r²SCAN and HSE06. HSE06 relaxed those starts. To find two states that a downhill path joins, one charge's structure is then given the other charge and relaxed. Each method relaxed both states at those spins, and followed each along the line through the minima, with closed shells kept unpolarised. Lower electronic states were searched for at both minima's structures, and not at the other points. The points take a looser SCF tolerance than the default, which moved a test's energy by under 0.2 meV. Where the carrier leaves its orbital on the defect, the difference of the two curves is extended as a straight line. Levels have Kumagai and Oba's correction (Phys. Rev. B 89, 195205), and count from that method's own band edges. The ions beyond the cell are added, as a second vibration that a point charge displaces, to the relaxation energies, Huang–Rhys factors, light, barriers and cross-sections. Cross-sections follow Alkauskas, Yan and Van de Walle (Phys. Rev. B 90, 075202), on each method's anharmonic curves. All take HSE06's electron–phonon coupling with the bands within 26 meV of the edge, uncorrected for the cell's charge, and a point charge's Sommerfeld factor at HSE06's harmonic mean mass. That analysis is by our own code. There is no spin–orbit coupling, dispersion term, vibrational entropy or narrowing of the gap by vibrations.", "lab_check": {"result": "This kind missed most of the marks that were set before it was compared with measurements. Only its levels passed. The figures are HSE06's, mostly for Si, Ge and GaN, and no gate oxide or silicon nitride was checked.", "levels": "Passed in HSE06 and DD-r²SCAN, and missed in the other two. 55 of 57 were found, and missed by 0.13 eV on average (10% of the gap), and by up to 0.67. DD-r²SCAN's missed by 0.13, HISS's by 0.18 and r²SCAN's by 0.28. Differences within a host missed by 0.14 eV, which is 90% of their mean size, though those over 0.2 eV had the right sign in 93% of pairs. The only three in oxides (Ga₂O₃ and ZnO) were all about 0.4 eV too shallow (34 to 71% of their depth). HSE06's gaps of GaN and AlN are 8% too narrow, and the other hybrids' 5 to 16% too wide. Oxides' gaps may be further off.", "relaxation_energies": "Missed. 20 were too large by 0.17 eV on average (53% of the measured mean), as an offset and not a factor, and the other hybrids' were larger still. In GaN about 0.07 eV of that comes from how the measured ones are defined. Changes within a host were good to 28%, and those over 0.1 eV had the right sign in 96% of pairs. Ten phonon energies were 37% too low, largely as they leave out the ions beyond the cell.", "light": "Missed. All 16 energies were too low, by 0.45 eV on average (17%; DD-r²SCAN's missed by 12% and HISS's by 11%) and by up to 1.3 in ZnO, though changes over 0.2 eV within a host all had the right sign. Ten widths in GaN were within 11% on average, but their order was unreliable.", "cross_sections": "Missed badly. 30 of 44 got a value. The 16 that release under three times their relaxation energy were off by a median factor of 10, and by up to 10⁵. The other 14 were off by a median factor of about 6,000, and by up to 10¹⁰ or more, nearly all too low, as were all 7 at attractive centres.", "barriers": "Missed. The cross-sections' own had a value for only 11, which missed by 0.02 eV on average, or as much as their size. Of the 16 classical barriers on the curves, 8 were under 0.1 eV, and the rest were 0.12 to 2.3 eV. So a high barrier or a small cross-section here doesn't show that the real capture is slow."}, "known_error": "A random sample, of 69 levels of 25 defects, was repeated in HSE06 in a cell about twice as large, at one k-point. In gaps over 2 eV the levels moved by 0.3% of the gap on average, the relaxation energies by 1.5% of their mean and the barriers by 5% of theirs. In narrower gaps those were 1.3%, 7% and 27%, the last mostly in a few cases. Cross-sections typically moved under twofold, but at worst by over 10⁵ (in Ge). By the later, fuller set of those repeats, about one in nine distances between the minima, and one in seven Huang–Rhys factors, moved by 10% or more. Searching 26 crossings in all coordinates changed their barriers by about 20% of their mean, and lowered 5 by over 0.1 eV. In a small cell, VASP's HSE06 repeated 172 sums of the two relaxation energies to 0.3% of their mean in the wider gaps, and to 0.5% in the narrower. In one more it ended in another electronic state, and was 55% higher. A barrier that rests on an extended curve is rough. Searching 47 defects again, with three times the random moves, found a state that was over 0.1 eV lower at 5 of their 154 stable charges (3%), all in oxides.", "definitions": "Q is the mass-weighted distance along the straight line from the higher charge's minimum (x = 0) to the lower's (x = 1). A charge's relaxation energy is its energy at the other's structure above its own minimum. Its phonon energy is from the cell's curvature along Q about that minimum, and its Huang–Rhys factor counts the phonons in its relaxation. A barrier on the curves is the least classical energy at which the two states meet, with the carrier at its band's edge. Tunnelling or a crossing off the line can make a real activation energy far lower, and a repulsive centre's field adds to it. Marcus's is (released − λ)²/4λ, for the mean relaxation energy λ, where the two are within twofold. A capture is inverted if it releases more than the final charge's relaxation energy. Light's energies are vertical ones, between the level and that band's edge. They're given where they lie in the gap and both charges keep the carrier on the defect, and don't show that it glows. A width is at half height, for a Gaussian. It takes one vibration along the line for all those in the cell, and so is narrower than they would give wherever soft and stiff ones both take part. A cross-section is for direct capture by many phonons alone, into one final structure, and is the coefficient over √(3kT/m), with the density-of-states mass. It leaves out capture through excited or hydrogen-like states, other vibrations, Auger capture and light, so a real one can be far larger. The carrier is taken to be in its band, though many oxides trap holes by themselves. A host's atom between the sites, with an empty site beside it, has sometimes just swung aside by about 1 Å, with its bonds whole. A small v is a vacancy.", "notes_with_values_in_HSE06_unless_they_name_another_method": ["This host has a very soft polar vibration, so its values depend more than most on the cell and the lattice.", "In this host HSE06 traps a hole with no defect, about 0.23 eV from its band's edge, and an electron about 0.21 eV from its own. So a defect binds one only by as much as its level is deeper than that."], "band_gap_eV": {"HSE06": 3.42, "DD-r²SCAN": 3.47, "HISS": 4.16, "r²SCAN": 2.22}, "level_above_valence_band_eV": {"HSE06": 2.24, "DD-r²SCAN": 2.24, "HISS": 2.42, "r²SCAN": 1.68}, "distance_between_the_minima_u½Å": {"HSE06": 2.87, "DD-r²SCAN": 2.75, "HISS": 2.79, "r²SCAN": 2.51}, "longest_move_of_an_atom_Å": {"HSE06": 0.15, "DD-r²SCAN": 0.14, "HISS": 0.14, "r²SCAN": 0.11}, "part_of_each_relaxation_energy_from_ions_beyond_the_cell_eV": 0.26, "states": [{"charge": 2, "net_spin_μB": 0, "structure_in_HSE06": "One Mo lies on a 6-fold site of Ti, with 6 O at 1.79 to 2.11 Å.", "relaxation_energy_eV": {"HSE06": 1.09, "DD-r²SCAN": 1.05, "HISS": 1.16, "r²SCAN": 0.9}, "phonon_energy_meV": {"HSE06": 34, "DD-r²SCAN": 35, "HISS": 37, "r²SCAN": 33}, "Huang_Rhys_factor": {"HSE06": 27.0, "DD-r²SCAN": 26.0, "HISS": 27.0, "r²SCAN": 22.0}}, {"charge": 1, "net_spin_μB": 1, "structure_in_HSE06": "One Mo lies on a 6-fold site of Ti, with 6 O at 1.79 to 2.09 Å.", "relaxation_is_a_rough_one_from_an_extended_curve_in": "r²SCAN", "relaxation_energy_eV": {"HSE06": 1.08, "DD-r²SCAN": 1.04, "HISS": 1.22, "r²SCAN": 0.81}, "phonon_energy_meV": {"HSE06": 28, "DD-r²SCAN": 29, "HISS": 31, "r²SCAN": 28}, "Huang_Rhys_factor": {"HSE06": 32.0, "DD-r²SCAN": 30.0, "HISS": 34.0, "r²SCAN": 23.0}}], "electron_capture": {"reaction": "Mo_Ti(+2) + e⁻ → Mo_Ti(+1)", "centre": "attractive", "energy_released_eV": {"HSE06": 1.18, "DD-r²SCAN": 1.24, "HISS": 1.73, "r²SCAN": 0.53}, "barrier_rests_on_an_extended_curve_in": "HSE06, DD-r²SCAN, HISS and r²SCAN", "barrier_on_the_curves_eV": {"HSE06": 0.0, "DD-r²SCAN": 0.01, "HISS": 0.06, "r²SCAN": 0.03}, "Marcus's_barrier_eV": {"HSE06": 0.0, "DD-r²SCAN": 0.01, "HISS": 0.06, "r²SCAN": 0.03}, "emitted_light_eV": {"HSE06": 0.1, "DD-r²SCAN": 0.2, "HISS": 0.51}, "absorbed_light_that_frees_the_carrier_eV": {"HSE06": 2.27, "DD-r²SCAN": 2.29, "HISS": 2.89, "r²SCAN": 1.44}, "doubts_on_the_cross_section": "An attractive centre often captures much faster through its hydrogen-like states.", "direct_multiphonon_cross_section_at_300_K_cm²": {"HSE06": 1.1e-15, "DD-r²SCAN": 8.6e-16, "HISS": 2.4e-16, "r²SCAN": 4.1e-16}, "its_range_among_the_hybrids_in_decades": 0.7, "in_HSE06": {"coupling_eV_per_u½Å": 0.0078, "coupling_taken_at": "Mo_Ti(+1)", "Sommerfeld_factor_at_300_K": 1.3, "coefficient_at_300_K_cm³_per_s": 1.4e-08, "cross_section_cm²": {"150 K": 1.9e-15, "450 K": 8.2e-16}, "its_activation_energy_near_300_K_eV": -0.02}}, "hole_capture": {"reaction": "Mo_Ti(+1) + h⁺ → Mo_Ti(+2)", "centre": "repulsive", "energy_released_eV": {"HSE06": 2.24, "DD-r²SCAN": 2.24, "HISS": 2.42, "r²SCAN": 1.68}, "Marcus's_barrier_eV": {"HSE06": 0.31, "DD-r²SCAN": 0.34, "HISS": 0.32, "r²SCAN": 0.2}, "emitted_light_eV": {"HSE06": 1.15, "DD-r²SCAN": 1.18, "HISS": 1.26, "r²SCAN": 0.78}, "its_width_at_0_K_eV": {"HSE06": 0.49, "DD-r²SCAN": 0.49, "HISS": 0.5, "r²SCAN": 0.47}, "absorbed_light_that_frees_the_carrier_eV": {"HSE06": 3.32, "DD-r²SCAN": 3.27, "HISS": 3.64}, "doubts_on_the_cross_section": "The coupling along the line is very weak, as it is where symmetry forbids it, so other vibrations, or a band just past the edge, may carry the capture. With the coupling at Mo_Ti(+1) instead, HSE06 gives 2.6e-22 cm².", "direct_multiphonon_cross_section_at_300_K_cm²": {"HSE06": 3.1e-21, "DD-r²SCAN": 1.8e-21, "HISS": 7.9e-22, "r²SCAN": 1.7e-19}, "its_range_among_the_hybrids_in_decades": 0.6, "in_HSE06": {"coupling_eV_per_u½Å": 0.0008, "coupling_taken_at": "Mo_Ti(+2)", "Sommerfeld_factor_at_300_K": 0.79, "coefficient_at_300_K_cm³_per_s": 2.3e-14, "cross_section_cm²": {"150 K": 1e-21, "450 K": 9.9e-21}, "its_activation_energy_near_300_K_eV": 0.06}}, "agreement_between_methods": {"the_level_lies": {"in the gap's upper half": "HSE06, DD-r²SCAN, HISS and r²SCAN"}, "the_lower_barrier_on_the_curves_is": {"the electron's": "HSE06, DD-r²SCAN, HISS and r²SCAN"}, "the_electron's_capture_is": {"inverted": "HSE06, DD-r²SCAN and HISS", "not inverted": "r²SCAN"}, "the_hole's_capture_is": {"inverted": "HSE06, DD-r²SCAN, HISS and r²SCAN"}, "range_of_λ_among_the_hybrids_as_percent_of_its_mean": 13}, "atoms_in_HSE06": {"orbital_that_takes_the_carrier": "By Löwdin's projections at x = 0.5 and one k-point, which can make like atoms differ, it has 65% on Mo1 (mostly d), 6% on O2 (mostly p) and 6% on O1 (mostly p), and 2% on the half of the atoms that is furthest from the defect.", "bonds_and_near_distances_that_change_most_Å_from_+2_to_+1": ["Ti4–O1 2.187 → 2.010", "Ti3–O2 2.190 → 2.014", "O1–Mo1 1.792 → 1.965", "O2–Mo1 1.793 → 1.965", "Ti2–O2 2.138 → 1.972", "O1–Ti1 2.140 → 1.975"], "columns": "atom | place at x = 0, in Å from the defect's middle | move to x = 1, in Å | moments at x = 0 and 1, in μB | Bader charges likewise", "nearest_atoms": ["Mo1 | 0.00 0.00 0.00 | 0.07 0.09 0.00 | 0.00 0.78 | 2.98 2.71", "O1 | -0.89 -0.69 -1.39 | -0.03 -0.02 -0.10 | 0.00 0.04 | -1.09 -1.20", "O2 | -0.89 -0.68 1.40 | -0.03 -0.02 0.10 | 0.00 0.04 | -1.09 -1.20", "O3 | 1.36 -1.18 0.00 | -0.01 0.02 0.00 | 0.00 -0.02 | -1.12 -1.12", "O4 | 0.88 1.08 -1.43 | 0.00 0.02 -0.07 | 0.00 0.04 | -1.21 -1.21", "O5 | 0.88 1.08 1.43 | 0.00 0.01 0.07 | 0.00 0.04 | -1.21 -1.20", "O6 | -1.39 1.59 0.00 | 0.00 -0.01 0.00 | 0.00 0.00 | -1.21 -1.22", "Ti1 | 0.08 0.26 -3.05 | -0.05 -0.09 0.06 | 0.00 0.01 | 2.44 2.46", "Ti2 | 0.08 0.26 3.05 | -0.05 -0.09 -0.06 | 0.00 0.01 | 2.44 2.46", "Ti3 | -2.43 -2.24 1.48 | 0.12 0.08 -0.01 | 0.00 0.01 | 2.44 2.46", "Ti4 | -2.45 -2.22 -1.48 | 0.08 0.12 0.00 | 0.00 0.01 | 2.44 2.46", "Ti5 | -4.72 -4.49 0.00 | 0.09 0.08 0.00 | 0.00 0.01 | 2.46 2.46"]}, "curves_in_HSE06": {"columns": "x | Q in u½Å | the cell's energy in eV above its own minimum, of Mo_Ti(+2) | of Mo_Ti(+1). Brackets mark a point that the curve leaves out, as one charge's electrons are changing their state there or before it, and a dash one that wasn't obtained.", "points": ["-1.22 | -3.51 | 2.639 | –", "-0.95 | -2.72 | 1.436 | –", "-0.66 | -1.90 | 0.636 | –", "-0.37 | -1.07 | 0.181 | (1.333)", "0.00 | 0.00 | 0.000 | 0.820", "0.25 | 0.72 | 0.065 | 0.451", "0.50 | 1.43 | 0.241 | 0.196", "0.75 | 2.15 | 0.502 | 0.048", "1.00 | 2.87 | 0.832 | 0.000", "1.42 | 4.09 | 1.540 | 0.144", "1.86 | 5.34 | 2.494 | 0.631", "2.25 | 6.45 | 3.628 | 1.444", "2.61 | 7.49 | 5.055 | 2.649"]}, "host_crystal": {"primitive_cell_Å": ["0.0000 0.0000 2.9532", "4.5962 0.0000 0.0000", "0.0000 4.5962 0.0000"], "supercell_matrix": [[3, 0, 2], [-3, 2, 0], [-3, 0, 2]], "nearest_image_Å": 12.8, "means_over_directions_in_r²SCAN": {"optical_permittivity": 7.0, "static_permittivity": 562.0, "mean_longitudinal_optical_phonon_meV": 95}, "masses_of_one_band_and_valley_in_HSE06": {"electron": {"density_of_states": 0.89, "harmonic_mean": 0.84}, "hole": {"density_of_states": 2.6, "harmonic_mean": 2.6}}}, "run_times": ["HSE06 relaxation and search for lower electronic states in our DFT code, 3 runs (144 atoms): 28 to 37 s each on one H100.", "HSE06 in our DFT code: both charges' relaxations, the points of both curves, and the searches for lower electronic states (144 atoms): 167 s on one H100.", "HSE06 relaxation of the perfect supercell, and band edges in the primitive cell, in our DFT code (144 atoms): 18 s on one H200.", "HSE06 electron–phonon couplings with the band edges in our DFT code (144 atoms): 114 s on one H100.", "DD-r²SCAN in our DFT code: both charges' relaxations, the points of both curves, and the searches for lower electronic states (144 atoms): 212 s on one H100.", "DD-r²SCAN relaxation of the perfect supercell, and band edges in the primitive cell, in our DFT code (144 atoms): 30 s on one H200.", "HISS in our DFT code: both charges' relaxations, the points of both curves, and the searches for lower electronic states (144 atoms): 231 s on one H100.", "HISS relaxation of the perfect supercell, and band edges in the primitive cell, in our DFT code (144 atoms): 29 s on one H100.", "r²SCAN in our DFT code: both charges' relaxations, the points of both curves, and the searches for lower electronic states (144 atoms): 732 s on 32 vCPUs (AMD EPYC 9755).", "r²SCAN relaxation of the perfect supercell, and band edges in the primitive cell, in our DFT code (144 atoms): 14 s on 32 vCPUs (AMD EPYC)."]}